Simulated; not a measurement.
{"formula": "La2SeS", "space_group": "R-3m", "property": "band gap", "method": {"name": "HSE06, without phonons or spin–orbit coupling", "program": "dft", "known_error": "In our tests HSE06 closed several narrow gaps, of up to 0.3 eV, and an optical one of 0.75 eV. A zero can also be false where the real crystal has a lower symmetry."}, "notes": ["The calculation keeps the crystal's symmetry, so it could miss a gap that needs orbitals or charges to order, or atoms to pair."], "structure": {"cell": {"a": 4.212, "c": 20.83}, "sites": [["La", "6c", 0, 0, 0.2437], ["Se", "3a", 0, 0, 0], ["S", "3b", 0, 0, 0.5]], "relaxed_in": "r²SCAN+rVV10", "starting_structure": "a calculated one from the Alexandria database"}, "values": {"band_gap_eV": 0.0}, "ground_state": {"method": "r²SCAN+rVV10", "program": "dft", "energy_above_hull_meV_per_atom": 0, "band_gap_eV": 0.0, "magnetic_order": "none"}, "run_times": {"this_property": ["HSE06 single point with band energies (4 atoms, 196 k-points, bands at 9 k-points): 23 s on 16 vCPUs (AMD EPYC)."]}}